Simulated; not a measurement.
{"formula": "CaMg2Ni", "space_group": "Cmcm", "property": "Bader charges", "method": {"name": "r²SCAN, with Bader's analysis of the density", "program": "our DFT code", "known_error": "In our tests on over 100 crystals, our DFT code's and VASP's mean charges of an element differed by 0.01 e in the median, and by about 0.3 e at most, in perchlorates, where our DFT code's match a calculation with all the electrons."}, "notes": ["A Bader charge is not an oxidation state: in a salt it's usually smaller, and in an alloy it also counts how the atoms share the space.", "Our own script averages the atoms' charges, and gives any maximum of the density on a bond between two like atoms of a non-metal or metalloid to those atoms.", "Electrons between the atoms, as in an electride, count as an atom's unless the density has a maximum there."], "values": {"mean_charges_e": {"Ca": 1.28, "Mg": 0.94, "Ni": -3.16}, "mean_basin_volumes_Å3": {"Ca": 16.0, "Mg": 14.1, "Ni": 43.2}}, "structure": {"cell": {"a": 4.148, "b": 10.489, "c": 8.027}, "sites": [["Ca", "4c", 0, 0.056, 0.25], ["Mg", "8f", 0, 0.3403, 0.0599], ["Ni", "4c", 0, 0.7669, 0.25]], "relaxed_in": "r²SCAN", "starting_structure": "a calculated one from the Alexandria database"}, "ground_state": {"method": "r²SCAN", "program": "our DFT code", "energy_above_hull_meV_per_atom": 43, "magnetic_order": "none"}, "run_times": {"this_property": ["Our DFT code, r²SCAN single point with Bader charges (8 atoms, 540 k-points): 27 s on 4 vCPUs (AMD EPYC)."]}}